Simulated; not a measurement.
{"formula": "Sr2IrAl3", "space_group": "P6_3/mmc", "property": "Bader charges", "method": {"name": "r²SCAN, with Bader's analysis of the density", "program": "our DFT code", "known_error": "In our tests on over 100 crystals, our DFT code's and VASP's mean charges of an element differed by 0.01 e in the median, and by about 0.3 e at most, in perchlorates, where our DFT code's match a calculation with all the electrons."}, "notes": ["A Bader charge is not an oxidation state: in a salt it's usually smaller, and in an alloy it also counts how the atoms share the space.", "Our own script averages the atoms' charges, and gives any maximum of the density on a bond between two like atoms of a non-metal or metalloid to those atoms.", "Electrons between the atoms, as in an electride, count as an atom's unless the density has a maximum there.", "The values leave out spin–orbit coupling."], "values": {"mean_charges_e": {"Sr": 1.25, "Ir": -3.75, "Al": 0.42}, "mean_basin_volumes_Å3": {"Sr": 18.7, "Ir": 38.7, "Al": 18.3}}, "structure": {"cell": {"a": 5.867, "c": 8.795}, "sites": [["Sr", "4f", "1/3", "2/3", 0.0509], ["Ir", "2a", 0, 0, 0], ["Al", "6h", 0.849, 0.698, 0.25]], "relaxed_in": "r²SCAN", "starting_structure": "a calculated one from the Alexandria database"}, "ground_state": {"method": "r²SCAN", "program": "our DFT code", "energy_above_hull_meV_per_atom": 68, "magnetic_order": "none"}, "run_times": {"this_property": ["Our DFT code, r²SCAN single point with Bader charges (12 atoms, 486 k-points): 33 s on 4 vCPUs (Intel Xeon)."]}}